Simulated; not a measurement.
{"formula": "TiCuB", "space_group": "Cmcm", "property": "orbital make-up of the electronic states", "method": {"name": "r²SCAN, with Löwdin's projections of the states", "program": "our DFT code", "known_error": "In our tests on 61 crystals, our DFT code and VASP agreed within 0.05 eV on a centre and 1 point on a share nine times in ten, but another choice of orbitals often changes a share by 10 to 60% of itself, and typically moves a centre by 0.1 eV, or by 0.3 for an early metal's d and 0.7 for a metal's p."}, "notes": ["Our DFT code projects the states on free atoms' orbitals, made orthogonal by Löwdin's method, and our own script averages over energy, so counts and shares are approximate.", "A shell's centre is the mean energy of the middle 80% of its filled states, over all its element's atoms, and its marks are the means around their 10% and 90% points. Its count includes its share of the bonds, so a formally empty shell has one too.", "Energies are from the Fermi level, and states are counted down to −12 eV, or −17 for Ti 3d and B 2p. A shell may have gaps between its marks, so its centre is a mean and needn't be a level. Weight in a distant band can pull a mark far out, and the centre too.", "Densities of states are of both spins, and are converged to about 5%, except beside narrow peaks and in dips. Those at the Fermi level are averaged over about 0.1 eV, so beside a steep edge they take in its tail.", "The rest of the states lies in shells that aren't named, such as most elements' outer s, or in no orbital, as between the atoms. Most metals' empty p shells aren't projected on, so their neighbours' counts and shares take in part of that weight."], "structure": {"cell": {"a": 3.252, "b": 13.243, "c": 3.007}, "sites": [["Ti", "4c", 0, 0.0922, 0.25], ["Cu", "4c", 0, 0.2952, 0.25], ["B", "4c", 0, 0.466, 0.25]], "relaxed_in": "r²SCAN", "starting_structure": "a calculated one from the Alexandria database"}, "values": {"filled_shells": {"Ti 3d": {"electrons_per_atom": 2.9, "centre_eV": -2.34, "lower_mark_eV": -6.0, "upper_mark_eV": -0.4}, "Cu 3d": {"electrons_per_atom": 9.7, "centre_eV": -3.39, "lower_mark_eV": -4.5, "upper_mark_eV": -2.3}, "B 2p": {"electrons_per_atom": 2.7, "centre_eV": -4.05, "lower_mark_eV": -8.2, "upper_mark_eV": -1.4}}, "states_at_the_fermi_level_per_eV_per_atom": 0.33, "mean_states_per_eV_per_atom_in_ranges_from_the_fermi_level": {"−1.5 to 0 eV": 0.45, "−0.3 to 0 eV": 0.4, "0 to 0.3 eV": 0.23, "0 to 1.5 eV": 0.43}, "shares_at_the_fermi_level_percent": {"Ti 3d": 70, "Cu 3d": 8, "B 2p": 7, "the rest": 15}, "states_at_the_fermi_level_per_eV_per_atom_of_its_element": {"Ti 3d": 0.7, "Cu 3d": 0.082, "B 2p": 0.074}}, "ground_state": {"method": "r²SCAN", "program": "our DFT code", "energy_above_hull_meV_per_atom": 0, "magnetic_order": "none"}, "notes_on_the_results": {"notes": ["Within 1.5 eV of the Fermi level the density of states, per eV and atom and averaged over about 0.1 eV, is highest (0.79) at +1.35 eV. Within 1.5 eV of the Fermi level it is lowest (0.18) at +0.35 eV."]}, "run_times": {"this_property": ["Our DFT code, r²SCAN single point with density of states (6 atoms, 1,452 k-points, 9,702-point k-mesh for the density of states): 21 s on 16 vCPUs (AMD EPYC)."]}}